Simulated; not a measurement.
{"formula": "Sr2CaNbO6", "space_group": "C2/m", "property": "magnetocrystalline anisotropy and orbital moments", "method": {"name": "r²SCAN with spin–orbit coupling, by second variation with a local stand-in for r²SCAN's exchange–correlation kernel in the spins' response", "program": "dft", "known_error": "On 20 ferromagnetic metals in our tests, given their measured structures and orders, it had the measured easy direction for 15 and the anisotropy constant within a factor of two for 10, but another order can reverse its sign."}, "notes": ["These values belong to the calculated collinear order, which may well not be the real one, and another order would have others.", "The finest k-mesh has 2,352 points, with 88 empty bands and a smearing of 0.1 eV.", "An element's sites are numbered as they come in the structure.", "The remaining notes are on the crystal's structure and ground state.", "r²SCAN can give a metal moments that are too large, or that the real one lacks, and can choose the wrong order."], "caution": "The crystal's structure or ground state is in some doubt; see the notes after the results.", "structure": {"cell": {"a": 10.099, "b": 5.891, "c": 5.895, "beta": 124.73}, "sites": [["Sr", "4i", 0.2471, 0, 0.7287], ["Ca", "2a", 0, 0, 0], ["Nb", "2d", 0, 0.5, 0.5], ["O", "4i", 0.2719, 0, 0.1738], ["O", "8j", 0.0555, 0.2646, 0.3262]], "relaxed_in": "r²SCAN", "starting_structure": "a calculated one from the Alexandria database"}, "values": {"anisotropy_constant_MJ_per_m3": null}, "ground_state": {"method": "r²SCAN", "program": "dft", "energy_above_hull_meV_per_atom": 109, "magnetic_order": "ferromagnetic"}, "notes_on_the_results": {"notes": ["None of the figures below is given as a value, since it is an oxide or a halide that comes out as a metal, which is often false and then spoils the anisotropy.", "Spin–orbit coupling is added to the collinear state by second variation. In r²SCAN the spin moments within atomic spheres are Nb −0.03, O1 0.21, O2 0.14 μB. The net spin moment gives μ₀M = 0.08 T.", "The easiest direction comes out as [0.96 0 1]. Spins along [−0.03 0 1] cost 0.0011 meV per magnetic atom more, and along b, the hardest, 0.0022. The barrier between the first two is K = 0.0070 MJ/m³, to within about 0.0170 from the k-points and their smearing.", "Orbital moments within atomic spheres, in second variation, with the spins along [0.96 0 1] and then along [−0.03 0 1], and positive where parallel to the atom's spin: O1 0.006 and 0.002; O2 0.001 and 0.003 μB.", "The remaining notes are on the crystal's structure and ground state.", "The crystal's carriers and moments are those of holes in its anions' p bands. A functional without exact exchange spreads such holes too far, and so can a hybrid on the same symmetric structure. A real crystal would probably trap them, on single anions or in bonds between two, and not be a magnetic metal."]}, "run_times": {"this_property": ["r²SCAN single point with force-theorem magnetic anisotropy, 2 runs (10 atoms, 294 k-points, spin-polarised): 65 s and 2.6 min (2,352-point k-mesh for the non-self-consistent bands) on 16 vCPUs (Intel Xeon).", "pymatgen, Ewald sums of magnetic dipoles: 1 s on 4 vCPUs (AMD EPYC).", "Together these used 60 vCPU-minutes."]}}